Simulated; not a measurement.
{"formula": "TlCoScF6", "space_group": "C2/m", "property": "relaxed structure and formation energy", "method": {"name": "r²SCAN+U (U = 2.3 eV on Co)", "program": "our DFT code", "known_error": "On oxides and halides with a U in our tests, it missed measured formation enthalpies by 0.03 eV per atom and volumes by 1% on average. Its competing phases and elements may have used any of our builds. Put on one zero, their energies agreed within 0.13 meV per atom in nine of ten, but about one magnetic run in fifty ended in another state."}, "notes": ["A learned potential took the relaxation's first steps, and DFT finished it. No distortion of lower symmetry was looked for, except any that an order of spins or orbitals brings, so the crystal may be unstable against one.", "The values with spin–orbit coupling rest on a further run, with no atom moved and the spins started along c. All the others leave it out. In our tests on six compounds, our DFT code and VASP differed by 0.01 eV per atom on average in the coupling's effect on the formation energy.", "The hull is built from a list of measured and predicted phases of these elements, in the same method. Most of those were relaxed by a learned potential and then loosely by DFT, which in a few left the potential's cell as it was.", "The energies of the metals with a U, and of O₂, F₂ and Cl₂, each have a shift that is fitted to measured formation enthalpies.", "In our tests on fluorides of Cr and Co, the method favoured the metal's higher valence by about 0.2 eV per metal atom, which bears on the energy above the hull.", "A label such as Sc1 counts that element's sites, in the structure's order.", "Our list of phases has no other structure of this formula, so none was compared.", "In our tests on five chlorides and bromides, the gap in r²SCAN with a U was up to 1.5 eV too narrow. We have tested no fluoride, whose gap may be several eV too narrow.", "With spin–orbit coupling a gap in r²SCAN+U is usually too narrow, so it needn't be nearer the real one than the gap without.", "r²SCAN+U can choose the wrong magnetic order, or give one to a crystal that really has none.", "With a U, an order of the d orbitals can distort a crystal far more than it really does."], "caution": "Some of these results are doubtful; see the notes after them.", "structure": {"cell": {"a": 13.239, "b": 7.371, "c": 7.633, "beta": 125.2}, "sites": [["Tl", "4i", 0.4502, 0, 0.7035], ["Co", "4e", 0.25, 0.25, 0], ["Sc", "2a", 0, 0, 0], ["Sc", "2c", 0, 0, 0.5], ["F", "4i", 0.0658, 0, 0.3159], ["F", "4i", 0.3176, 0, 0.0612], ["F", "8j", 0.1173, 0.1998, 0.0537], ["F", "8j", 0.1171, 0.1999, 0.682]], "relaxed_in": "r²SCAN+U (U = 2.3 eV on Co)", "before_relaxation": {"source": "a calculated one from the Alexandria database", "space_group": "Imma", "cell": {"a": 7.465, "b": 7.737, "c": 10.866}, "sites": [["Tl", "4e", 0, 0.25, 0.559], ["Co", "4c", 0.25, 0.25, 0.25], ["Sc", "4a", 0, 0, 0], ["F", "4e", 0, 0.25, 0.3203], ["F", "4e", 0, 0.25, 0.9344], ["F", "16j", 0.1981, 0.0624, 0.1188]]}}, "values": {"formation_energy_eV_per_atom": -3.108, "energy_above_hull_meV_per_atom": 31, "band_gap_eV": 3.1, "gap_is_direct": false, "least_direct_gap_eV": 3.12, "density_g_per_cm3": 4.61, "volume_Å3_per_atom": 16.91, "magnetic_order": "antiferromagnetic", "kind_of_order_is_decided_in_this_method": true, "net_moment_μB_per_formula_unit": 0.0, "formation_energy_with_spin_orbit_eV_per_atom": -3.085, "band_gap_with_spin_orbit_eV": 2.82, "dimensions_of_bonding": 3, "is_polar": false, "nearest_neighbours_Å": {"Co–F": 1.98, "Sc–F": 2.0, "Tl–F": 2.51}, "neighbours": {"Tl": "1 F at 2.51 Å [4 more F at 3.18 to 3.20 Å]", "Co": "6 F (2 at 1.98 and 4 at 2.05 Å) [CoF₆ octahedron, angles 84 to 96°]", "Sc1 and Sc2": "6 F at 2.00 to 2.04 Å [ScF₆ octahedron, angles 85 to 95°]", "F1": "2 Sc at 2.04 Å (139° apart)", "F2": "2 Co at 1.98 Å (137° apart) and 1 Tl at 2.51 Å", "F3 and F4": "1 Sc at 2.00 to 2.01 Å and 1 Co at 2.05 Å (Sc–F–Co 138°)"}, "shortest_distances_of_other_pairs_Å": {"Co–Co": 3.69, "Tl–Co": 3.73, "Co–Sc": 3.79, "Sc–Sc": 3.82, "Tl–Tl": 3.92}, "lowest_mixture_of_other_formulas": [{"formula": "TlSc2F7", "space_group": "Cmmm", "share_of_atoms": 0.556, "formation_energy_eV_per_atom": -3.835, "structure_is_from": "Alexandria"}, {"formula": "TlCoF3", "space_group": "Pm-3m", "share_of_atoms": 0.278, "formation_energy_eV_per_atom": -2.211, "structure_is_from": "the Materials Project"}, {"formula": "CoF2", "space_group": "P4_2/mnm", "share_of_atoms": 0.167, "formation_energy_eV_per_atom": -2.363, "structure_is_from": "the Materials Project"}], "energy_above_that_mixture_meV_per_atom": 31}, "notes_on_the_results": {"notes": ["The crystal's relaxation began in space group Imma with 18 atoms in the primitive cell, and didn't keep that symmetry.", "Through its 6 F, Co shares corners with 2 Co (Co–F–Co 137°) and 4 Sc. Through its 6 F, each Sc shares corners with 4 Co and 2 Sc (Sc–F–Sc 139°). That count leaves out Tl.", "The formation energy is relative to hcp Tl, Co's fitted energy, hcp Sc (ferromagnetic in r²SCAN, unlike the real metal; the moments lower that metal by about 40 meV per Sc atom) and F₂'s fitted energy.", "Occupations of the d shells' natural orbitals, out of 1 for each spin, with U = 2.3 eV on Co: Co, majority 1.00 × 3, 0.99 × 2 and minority 1.00 × 2, 0.09, 0.08, 0.03.", "The electrons with a U may settle in several states, and this is the lowest that a search found in this cell. The orbitals with a U have less symmetry than the starting structure, and the atoms were free to follow.", "The band gap is indirect, from the zone-boundary point k = (0, 0, 0.5) to the zone-boundary point k = (1, 0, 0). The least direct gap lies at the zone-boundary point k = (1, 0, 0). Here k is in the reciprocal axes of the conventional cell."]}, "run_times": {"relaxation_and_ground_state": ["The learned potential PET-OMat, first guess at the structure, which DFT may not use (18 atoms): 8 s on 4 vCPUs (Intel Xeon).", "Our DFT code, r²SCAN+U single point, 13 runs (18 atoms): from 12 s (3×3×3 k-mesh, light settings) to 43 s (36 k-points, spin-polarised) on 4 vCPUs (Intel Xeon), summing to 5.5 min.", "Our DFT code, r²SCAN+U single point, 8 runs (spin-polarised, light settings): from 12 s (18 atoms, 3×3×3 k-mesh) to 43 s (36 atoms, 16 k-points) on 16 vCPUs (Intel Xeon), summing to 3.4 min.", "Our DFT code, r²SCAN+U search for the lowest filling of the orbitals, 3 runs (18 atoms, 2×2×2 k-mesh, spin-polarised, light settings): 51 s to 13 min each on 4 vCPUs (Intel Xeon), summing to 21 min.", "Our DFT code, r²SCAN+U relaxation, 5 runs (18 atoms, spin-polarised): from 14 s (3×3×3 k-mesh, 2 steps) to 84 s (5×5×5 k-mesh, 4 steps) on 16 vCPUs (Intel Xeon), summing to 2.8 min.", "Our DFT code, r²SCAN+U single point with band energies, 3 runs (18 atoms, spin-polarised): from 11 s (3×3×3 k-mesh, bands at 14 k-points) to 50 s (5×5×5 k-mesh, bands at 132 k-points) on 16 vCPUs (Intel Xeon), summing to 1.7 min.", "Our DFT code, r²SCAN+U+SOC single point with band energies, 2 runs (18 atoms, 3×3×3 k-mesh): 26 s (bands at 14 k-points) and 71 s (with a search for the band edges over many further k-points) on 16 vCPUs (Intel Xeon).", "Together these used 4.3 vCPU-hours."]}}